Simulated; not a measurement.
{"formula": "Ag2MnSnSe4", "space_group": "Pmn2_1", "property": "band gap and magnetic moments under pressure", "method": {"name": "r²SCAN+rVV10, from cells of slightly less and more volume with the shape and atoms relaxed, at 0 K", "program": "dft", "known_error": "In our tests of r²SCAN on nine mostly stiff crystals without moments, the gap's dE/d ln V was on average 1.0 eV from the measured one and its dE/dP 7 meV per GPa, though a soft crystal's error per GPa can be many times that, and those tests say nothing of a magnet's slopes."}, "notes": ["The slopes leave out spin–orbit coupling, which can change them.", "The remaining notes are on the crystal's structure and ground state.", "Another structure of this formula, one from our own calculations in space group I-4, lies 7 meV per atom below the crystal.", "Without a U, the gap in r²SCAN+rVV10 of a compound with moments on an open d shell can be several times too narrow.", "r²SCAN+rVV10 can choose the wrong magnetic order, or give one to a crystal that really has none."], "values": {"gap_slope_with_pressure_meV_per_GPa": 24.9, "gap_slope_with_log_volume_eV": -1.23, "least_direct_gap_slope_with_log_volume_eV": -1.23, "log_moment_slope_with_log_volume": 0.09, "hydrostatic_bulk_modulus_GPa": 49.3}, "structure": {"cell": {"a": 8.223, "b": 7.402, "c": 6.976}, "sites": [["Ag", "4b", 0.2549, 0.1804, 0], ["Mn", "2a", 0, 0.6579, 0.026], ["Sn", "2a", 0, 0.3339, 0.5194], ["Se", "2a", 0, 0.3417, 0.1538], ["Se", "2a", 0, 0.6492, 0.663], ["Se", "4b", 0.2477, 0.8409, 0.1276]], "relaxed_in": "r²SCAN+rVV10", "starting_structure": "a calculated one from the Materials Project"}, "ground_state": {"method": "r²SCAN+rVV10", "program": "dft", "energy_above_hull_meV_per_atom": 22, "band_gap_eV": 0.54, "band_gap_with_spin_orbit_eV": 0.51, "magnetic_order": "antiferromagnetic"}, "notes_on_the_results": {"notes": ["With 2% less and more volume (steps of 0.02 in ln V), and the shape and atoms relaxed, in the same magnetic order, the pressure changes by +1.02 and −0.96 GPa, which is a bulk modulus of 49.3 GPa. Each 1% of volume changes a by 0.42%, b by 0.35% and c by 0.24%.", "The r²SCAN+rVV10 gap changes by +27 meV when squeezed and by −22 meV when stretched, so dE/d ln V is −1.23 eV and dE/dP is 24.9 meV per GPa.", "The gap stays direct, so the least direct gap has nearly the same slope.", "The integral of the spin density's size, which is 0.62 μB per atom, changes by −0.18% when squeezed and by +0.18% when stretched, so d ln m/d ln V is 0.09."]}, "run_times": {"this_property": ["r²SCAN+rVV10 relaxation in a fixed cell, 7 runs (32 atoms, 54 k-points, spin-polarised): from 89 s (3 steps) to 3.5 min (5 steps) on 16 vCPUs (AMD EPYC), summing to 18 min.", "r²SCAN+rVV10 single point with band energies, 3 runs (32 atoms, 54 k-points, bands at 22 k-points, spin-polarised): 77 s to 2.1 min each on 16 vCPUs (AMD EPYC), summing to 4.8 min.", "Together these used 6.0 vCPU-hours."]}}